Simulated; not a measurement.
{"formula": "Ca(OH)Cl", "space_group": "P6_3mc", "property": "refractive index and optical absorption", "method": {"name": "r²SCAN by independent particles, moved to HSE06's gap, without excitons, local fields, phonons or spin–orbit coupling", "program": "dft", "known_error": "In our tests on 54 crystals with direct gaps over 1.2 eV, it missed the refractive index measured below the gap by 3% on average, while Abbe numbers were about a quarter too high, and absorption near the edge was often only half the measured."}, "notes": ["The onsets share the error of HSE06's gap. In our tests on 19 crystals other than halides to which it gave over 6 eV, HSE06 missed the measured gap, mostly an edge of absorption, by 0.65 eV on average, and was usually too narrow.", "The remaining notes are on the crystal's structure and ground state.", "The gap in r²SCAN is typically 20 to 30% too narrow, by our tests."], "values": {"refractive_index_at_long_wavelengths": 1.67, "electronic_permittivity": 2.79, "refractive_index_at_589_nm": 1.69, "birefringence_at_long_wavelengths": 0.005, "birefringence_at_589_nm": 0.006, "abbe_number": 52, "onset_of_direct_absorption_at_1_per_μm_eV": 6.91, "onset_above_band_gap_eV": 0.02, "onset_of_direct_absorption_at_10_per_μm_eV": 7.77, "direct_absorption_at_589_nm_per_μm": 0, "efficiency_of_an_ideal_solar_cell_0.5_μm_thick_by_direct_absorption_percent": 0.0}, "structure": {"cell": {"a": 3.866, "c": 9.81}, "sites": [["Ca", "2b", "1/3", "2/3", 0], ["O", "2a", 0, 0, 0.0667], ["H", "2a", 0, 0, 0.1652], ["Cl", "2b", "1/3", "2/3", 0.3164]], "relaxed_in": "r²SCAN", "starting_structure": "a calculated one from the Materials Project"}, "ground_state": {"method": "r²SCAN", "program": "dft", "energy_above_hull_meV_per_atom": 0, "magnetic_order": "none"}, "notes_on_the_results": {"notes": ["Every transition is moved up by 0.77 eV, which makes the least direct gap 6.90 eV, as in HSE06. That is also its band gap.", "The transition across r²SCAN's least direct gap, at Γ, is allowed: its Kane energy 2|p|²/m is 6.32 eV, as a mean over polarisations (9.5 across c and 0.00 along c). That is summed over the 2 transitions within about 0.03 eV of the lowest.", "Some polarisation reaches 1 per μm at 6.90 eV, and at 7.65 eV all of them do, a spread of 0.75 eV. By axis, it is first reached at 6.90 eV across c and 7.65 eV along c.", "Up to 14 eV, the mean ε₂, smoothed, has peaks of 5.7 at 9.1 eV, 5.0 at 9.9 eV and 4.6 at 10.7 eV."]}, "run_times": {"this_property": ["HSE06 single point with band energies (8 atoms, 50 k-points, bands at 5 k-points): 9 s on 16 vCPUs (AMD EPYC).", "r²SCAN single point with independent-particle optics, 2 runs (8 atoms, 147 k-points): 7 s (1 k-point for the optics, 29 empty bands) and 75 s (39 empty bands) on 4 vCPUs (AMD EPYC).", "Together these used 7.9 vCPU-minutes."]}}